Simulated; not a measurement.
{"formula": "Nb2Ni3Ge", "space_group": "P6_3/mmc", "property": "plasma frequency and Fermi velocity", "method": {"name": "r²SCAN", "program": "The DFT code and BoltzTraP2 26.3.1", "known_error": "In our tests on 28 metals, its plasma frequencies missed the measured ones by 13% in the median and were mostly too high, most of all in the magnets Fe and FeSn, at 1.7 and 2.6 times the measured."}, "notes": ["BoltzTraP2 interpolated the bands from 675 irreducible k-points. The sums over the Fermi surface are at 300 K, without spin–orbit coupling. The plasma frequency is Drude's, unscreened. All electrons are taken to have one mean free path λ, which isn't calculated. Correlations that make electrons heavier are left out.", "These are the figures of the magnetic order that is given, and can change much with that order.", "The remaining notes are on the crystal's structure and ground state.", "r²SCAN can give a metal moments that are too large, or that the real one lacks, and can choose the wrong order."], "values": {"plasma_frequency_eV": 3.11, "rms_fermi_velocity_1e5_m_per_s": 3.13, "resistivity_times_mean_free_path_1e-16_ohm_m2": 16.9, "lowest_plasma_frequency_eV": 2.8, "highest_plasma_frequency_eV": 3.66, "resistivity_times_mean_free_path_along_best_axis_1e-16_ohm_m2": 13.0, "resistivity_times_mean_free_path_along_worst_axis_1e-16_ohm_m2": 19.9, "spin_polarisation_of_current_percent": 9}, "structure": {"cell": {"a": 4.885, "c": 7.726}, "sites": [["Nb", "4f", "1/3", "2/3", 0.0642], ["Ni", "6h", 0.8293, 0.6586, 0.25], ["Ge", "2a", 0, 0, 0]], "relaxed_in": "r²SCAN", "starting_structure": "a calculated one from the Materials Project"}, "ground_state": {"method": "r²SCAN", "program": "dft", "energy_above_hull_meV_per_atom": 26, "magnetic_order": "ferromagnetic"}, "notes_on_the_results": {"notes": ["The plasma frequency is 2.80 eV in the ab plane and 3.66 along c, with a root mean square of 3.11.", "The resistivity times λ is 19.9 × 10⁻¹⁶ Ω m² in the ab plane and 13.0 along c, with a harmonic mean of 16.9.", "The mean plasma frequency is 2.30 eV for the majority spin and 2.10 eV for the minority spin, which add in squares. In these sums the two spins have 0.26 and 0.24 states per eV and atom, with root-mean-square velocities of 3.19 and 3.06 × 10⁵ m/s. With one relaxation time, the current's spin polarisation is 9%, in favour of the majority spin."]}, "run_times": {"this_property": ["r²SCAN single point with band energies, 8 runs (12 atoms, 700 k-points, spin-polarised): from 14 s (bands at 56 k-points) to 54 s (bands at 320 k-points) on 16 vCPUs (AMD EPYC), summing to 4.0 min.", "BoltzTraP2, band interpolation and Boltzmann transport, 4 runs (12 atoms, 17 bands): from 6 s (56 irreducible k-points) to 10 s (675 irreducible k-points) on 4 vCPUs (Intel Xeon), summing to 29 s.", "Together these used 66 vCPU-minutes."]}}